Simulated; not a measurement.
{"formula": "Ca5MgZn6", "space_group": "Immm", "property": "electric field gradients and quadrupole couplings", "method": {"name": "r²SCAN", "program": "dft", "known_error": "In our tests on 74 crystals, 83 quadrupole couplings of various elements lay typically 10% from the measured ones, and within 25% four times in five, though small ones can be far off."}, "notes": ["The gradients are for atoms at rest. Vzz is the tensor's principal value of largest size. A coupling is the size of eQVzz/h, for the isotope's tabulated quadrupole moment Q (Stone, IAEA, INDC(NDS)-0833, 2021). A site's number counts its element's sites in the structure's order."], "caution": "Some of these results are doubtful; see the notes after them.", "values": {"sites": {"Ca1": {"Vzz_1e21_V_per_m2": 0.67, "asymmetry": 0.45, "isotope": "43Ca", "quadrupole_coupling_size_MHz": 0.661, "highest_NQR_line_MHz": 0.139}, "Ca2": {"Vzz_1e21_V_per_m2": 0.12, "asymmetry": 0.12, "isotope": "43Ca", "quadrupole_coupling_size_MHz": 0.123, "highest_NQR_line_MHz": 0.026}, "Ca3": {"Vzz_1e21_V_per_m2": 0.63, "asymmetry": 0.83, "isotope": "43Ca", "quadrupole_coupling_size_MHz": 0.618, "highest_NQR_line_MHz": 0.123}, "Mg": {"Vzz_1e21_V_per_m2": 0.24, "asymmetry": 0.12, "isotope": "25Mg", "quadrupole_coupling_size_MHz": 1.15, "highest_NQR_line_MHz": 0.343}, "Zn1": {"Vzz_1e21_V_per_m2": -0.43, "asymmetry": 0.65, "Vzz_axis": "along c", "isotope": "67Zn", "quadrupole_coupling_size_MHz": 1.26, "highest_NQR_line_MHz": 0.354}, "Zn2": {"Vzz_1e21_V_per_m2": 1.14, "asymmetry": 0.75, "Vzz_axis": "along a", "isotope": "67Zn", "quadrupole_coupling_size_MHz": 3.36, "highest_NQR_line_MHz": 0.926}}}, "structure": {"cell": {"a": 5.033, "b": 7.203, "c": 15.263}, "sites": [["Ca", "2a", 0, 0, 0], ["Ca", "4i", 0, 0, 0.3264], ["Ca", "4j", 0.5, 0, 0.1647], ["Mg", "2d", 0.5, 0, 0.5], ["Zn", "4h", 0, 0.2225, 0.5], ["Zn", "8l", 0, 0.2694, 0.1567]], "relaxed_in": "r²SCAN", "starting_structure": "a calculated one from the Alexandria database"}, "ground_state": {"method": "r²SCAN", "program": "dft", "energy_above_hull_meV_per_atom": 66, "magnetic_order": "none"}, "notes_on_the_results": {"notes": ["At Zn1, a coarser mesh of k-points changes the gradient by 10%.", "At Zn2, a coarser mesh of k-points changes the gradient by 6%.", "At Ca1, Ca2, Ca3 and Mg, a coarser mesh of k-points may change the gradient by up to a quarter, or by 0.04 × 10²¹ V/m² where it is small.", "Where the asymmetry is near 1, Vzz's sign and axis say little."]}, "run_times": {"this_property": ["r²SCAN single point with electric field gradients, 2 runs (12 atoms): 8 s (320 k-points) and 19 s (648 k-points) on 16 vCPUs (AMD EPYC)."]}}